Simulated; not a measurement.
{"formula": "La2Pd2O7", "space_group": "Fd-3m", "property": "electric field gradients and quadrupole couplings", "method": {"name": "r²SCAN", "program": "dft", "known_error": "In our tests on 74 crystals, 83 quadrupole couplings of various elements lay typically 10% from the measured ones, and within 25% four times in five, though small ones can be far off."}, "notes": ["The gradients are for atoms at rest. Vzz is the tensor's principal value of largest size. A coupling is the size of eQVzz/h, for the isotope's tabulated quadrupole moment Q (Stone, IAEA, INDC(NDS)-0833, 2021). A site's number counts its element's sites in the structure's order."], "caution": "Some of these results are doubtful; see the notes after them.", "structure": {"origin_choice": 2, "cell": {"a": 10.509}, "sites": [["La", "16c", 0, 0, 0], ["Pd", "16d", 0.5, 0.5, 0.5], ["O", "8a", 0.125, 0.125, 0.125], ["O", "48f", 0.42, 0.125, 0.125]], "relaxed_in": "r²SCAN", "starting_structure": "a calculated one from the Alexandria database"}, "values": {"sites": {"La": {"Vzz_1e21_V_per_m2": -16.5, "asymmetry": 0.0, "Vzz_axis": "along ⟨111⟩ (towards a neighbouring O)", "isotope": "139La", "quadrupole_coupling_size_MHz": 82.4, "highest_NQR_line_MHz": 17.6}, "Pd": {"Vzz_1e21_V_per_m2": null}, "O1": {"Vzz_1e21_V_per_m2": 0.0}, "O2": {"Vzz_1e21_V_per_m2": 13.1, "asymmetry": 0.96, "isotope": "17O", "quadrupole_coupling_size_MHz": 8.09, "highest_NQR_line_MHz": 2.15}}}, "ground_state": {"method": "r²SCAN", "program": "dft", "energy_above_hull_meV_per_atom": 0, "magnetic_order": "none"}, "notes_on_the_results": {"notes": ["In 10²¹ V/m², Vzz comes out as +5.4 (asymmetry 0.00) at Pd. That isn't given as a value, since it's what is left of large parts that cancel, on which our codes have disagreed.", "Among the atoms of La, Vzz lies along 4 different directions.", "Where the asymmetry is near 1, Vzz's sign and axis say little.", "The remaining notes are on the crystal's structure and ground state.", "In our tests on compounds of Rh, Ir, Pd, Pt or Au with oxygen or a halogen, so narrow a gap in r²SCAN was typically 45 to 65% narrower than HSE06's, which may itself be too wide."]}, "run_times": {"this_property": ["r²SCAN single point with electric field gradients (22 atoms, 5×5×5 k-mesh): 9 s on 4 vCPUs (AMD EPYC)."]}}